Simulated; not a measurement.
{"formula": "CoRu3Ga4", "space_group": "P4/mmm", "property": "magnetic moments under pressure", "method": {"name": "r²SCAN, from cells of slightly less and more volume with the shape and atoms relaxed, at 0 K", "program": "dft", "known_error": "In our tests of r²SCAN on three strongly magnetic metals, the net moment's fall with pressure was within 12% of the measured one in two of them, but three times too small in YFe₂, and in 29 crystals whose d ln m/d ln V was 1 or more, another meta-GGA found no magnetic order in half, and typically differed by a factor of two in the rest."}, "notes": ["The remaining notes are on the crystal's structure and ground state.", "r²SCAN puts the magnetic metals Cr, Fe and Co too low in energy beside many of their compounds, so one that has been made can seem unstable, most of all where that element is among its competing phases.", "r²SCAN can give a metal moments that are too large, or that the real one lacks, and can choose the wrong order."], "caution": "The crystal's structure or ground state is in some doubt; see the notes after the results.", "structure": {"cell": {"a": 2.976, "c": 11.815}, "sites": [["Co", "1a", 0, 0, 0], ["Ru", "1b", 0, 0, 0.5], ["Ru", "2g", 0, 0, 0.2427], ["Ga", "2h", 0.5, 0.5, 0.1177], ["Ga", "2h", 0.5, 0.5, 0.372]], "relaxed_in": "r²SCAN", "starting_structure": "a calculated one from the Alexandria database"}, "values": {"log_moment_slope_with_log_volume": 5.55, "hydrostatic_bulk_modulus_GPa": 206}, "ground_state": {"method": "r²SCAN", "program": "dft", "energy_above_hull_meV_per_atom": 43, "magnetic_order": "antiferromagnetic"}, "notes_on_the_results": {"notes": ["With 2% less and more volume (steps of 0.02 in ln V), and the shape and atoms relaxed, in the same magnetic order, the pressure changes by +4.35 and −3.91 GPa, which is a bulk modulus of 206 GPa. Each 1% of volume changes a by 0.35% and c by 0.31%.", "The integral of the spin density's size, which is 0.15 μB per atom, changes by −10.60% when squeezed and by +11.59% when stretched, so d ln m/d ln V is 5.55.", "The remaining notes are on the crystal's structure and ground state.", "In its magnetic order, a distortion strains the crystal by up to 0.5%, which is averaged out in the structure that is given."]}, "run_times": {"this_property": ["r²SCAN relaxation in a fixed cell, 6 runs (16 atoms, 396 k-points, spin-polarised): from 30 s to 67 s (both of those: 3 steps) on 16 vCPUs, summing to 3.9 min."]}}